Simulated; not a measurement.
{"material": "amorphous Ca₅₅Mg₄₅", "nominal_atomic_percent": {"Ca": 55.0, "Mg": 45.0}, "how_its_cells_were_made": "The learned potential PET-MAD-S 1.6 cooled 6 melts of about 100 atoms (starting temperature 1300 to 1400 K) at 14 to 15 K/ps, with its pressure corrected to DFT's, to 45% of their starting temperature, and then to 300 K in a few ps. VASP, in r²SCAN at one k-point, without spin, then relaxed each glass's atoms and volume at 0 K. So fast a quench leaves more disorder than a real glass has, and the composition may really crystallise or unmix.", "cell": "Number 6 of 6. One cell's values scatter about the glass's.", "atoms_in_the_cell": {"Ca": 55, "Mg": 45}, "structure": {"method": "A learned potential's quench, relaxed in r²SCAN by VASP.", "cubic_cell_side_angstrom": 14.979, "positions_angstrom": {"Ca": [[10.45, 4.64, 0.52], [9.27, 12.5, 9.5], [13.87, 5.63, 7.15], [6.64, 8.76, 2.79], [14.13, 0.62, 12.24], [11.26, 2.91, 6.49], [4.74, 7.9, 14.61], [6.58, 9.75, 9.05], [8.58, 8.44, 14.58], [7.43, 3.69, 10.27], [2.26, 13.12, 14.33], [14.09, 0.2, 8.1], [0.3, 7.68, 2.79], [5.93, 11.7, 0.38], [7.11, 5.1, 13.82], [4.63, 3.8, 0.93], [1.19, 9.7, 14.85], [3.97, 6.56, 3.5], [9.98, 6.32, 11.88], [4.11, 10.62, 11.96], [11.27, 13.27, 1.2], [12.75, 5.1, 3.56], [7.52, 0.52, 7.76], [12.37, 9.83, 0.97], [0.32, 4.34, 12.05], [0.17, 11.38, 3.31], [13.04, 8.78, 5.5], [8.84, 9.64, 5.98], [2.59, 1.49, 2.64], [8.41, 14.43, 14.05], [12.03, 11.72, 7.37], [10.8, 1.2, 10.17], [12.33, 9.81, 12.06], [10.17, 7.68, 3.04], [14.59, 14.58, 1.54], [2.12, 13.66, 10.56], [0.59, 11.99, 7.17], [3.54, 14.72, 7.32], [4.99, 6.23, 7.79], [14.19, 3.1, 0.55], [1.86, 5.8, 0.01], [14.82, 9.08, 9.2], [1.85, 2.45, 9.4], [2.03, 8.41, 6.28], [7.86, 2.2, 1.46], [11.26, 1.4, 2.96], [14.53, 1.98, 4.86], [9.1, 13.12, 5.05], [13.3, 6.7, 14.2], [2.75, 1.72, 13.42], [5.81, 3.56, 4.58], [5.5, 14.88, 4.28], [2.33, 4.06, 6.14], [11.05, 8.37, 8.82], [4.0, 5.06, 11.59]], "Mg": [[3.25, 13.01, 2.5], [13.07, 13.82, 4.77], [8.07, 4.03, 6.98], [7.26, 11.81, 12.1], [8.23, 6.7, 8.62], [1.21, 4.47, 3.05], [0.7, 10.9, 11.84], [11.57, 11.22, 3.92], [7.25, 5.66, 2.1], [9.32, 4.32, 3.98], [8.54, 1.46, 4.81], [5.63, 13.07, 9.74], [5.32, 9.3, 5.84], [7.63, 0.18, 11.05], [3.28, 8.33, 9.78], [9.76, 11.36, 13.88], [13.42, 3.29, 9.47], [9.0, 11.0, 2.1], [1.48, 5.94, 9.22], [11.46, 1.22, 14.43], [6.15, 11.73, 3.79], [4.8, 1.14, 10.42], [10.94, 14.79, 6.95], [13.84, 12.39, 13.87], [8.95, 9.48, 11.36], [1.17, 7.71, 12.06], [5.12, 14.0, 12.71], [6.23, 12.28, 6.8], [5.06, 2.86, 7.84], [6.13, 1.96, 13.19], [9.2, 2.61, 12.93], [13.51, 12.64, 10.35], [10.4, 6.27, 6.19], [11.29, 13.56, 12.45], [10.72, 4.79, 9.08], [13.2, 6.38, 10.6], [1.38, 14.18, 4.77], [6.56, 7.41, 11.4], [5.18, 0.11, 0.71], [3.42, 11.8, 5.27], [3.41, 9.91, 2.66], [12.08, 3.71, 12.42], [7.35, 6.62, 5.3], [7.92, 13.95, 2.22], [3.61, 11.05, 8.32]]}}, "density": {"method": "The volume that VASP's r²SCAN gave after the learned potential's quench.", "known_error": "Against 31 measured amorphous metals it was 3% high on average, and its root-mean-square error in a change was 9%.", "g_per_cm3": 1.63}, "resistivity": {"method": "Calculated by the Kubo–Greenwood formula, in r²SCAN without spin, by our plane-wave PAW DFT code, at 500 eV on a shifted 3×3×3 mesh. The formula's delta function is broadened to a half-width of 0.1 eV at 1/e of its height. The conductivity is averaged over the axes. The structure is VASP's relaxed one, with no thermal motion, so the temperature enters only by the Fermi function. Spin–orbit coupling, localisation beyond the cell, and a real sample's impurities, voids and surfaces are left out.", "known_error": "It narrowly missed our bar on 93 measured amorphous metals with under 40% of Mn, Fe and Co. It was about 10% low on average, and the root-mean-square error of the logarithm was 26% (32% among films), against 53% for one constant. By a split made afterwards, the 71 that are based on transition metals give 21% against 28%, with 83% of clearly different pairs in the right order, where our bar is 85%. All ten that measure over 300 µΩ cm came out at 0.4 to 0.7 of that. Only one of the 93 held nitrogen, and none was a boride or phosphide of an early transition metal.", "cautions": ["Some of these results are doubtful; see the notes after them."], "at_300_k_microohm_cm": 65.5, "at_other_broadenings_microohm_cm": {"0.05 eV": 63.3, "0.2 eV": 73.8, "0.4 eV": 107.0}, "notes_on_the_results": {"cautions": ["In this cell, the program found no broadening at which the conductivity is level at 300 K.", "Among the 16 checked alloys that were calculated at under 100 µΩ cm, one constant did nearly as well as this method (27% against 24%), and so good a conductor can need a larger cell."]}}, "density_of_states": {"method": "Our sums over the same levels, in r²SCAN without spin, by our plane-wave PAW DFT code, each broadened by exp(−x²/s²) with s = 0.15 eV, and counting both spins.", "known_error": "It wasn't checked against measurements. A measured Sommerfeld coefficient is larger than the bare one, by the electrons' coupling to vibrations and spins.", "at_the_fermi_level_per_ev_and_atom": 0.82}, "run_times": ["r²SCAN ground state and Kubo–Greenwood sums in our DFT code (100 atoms): 423 s on 16 vCPUs (AMD EPYC)."]}